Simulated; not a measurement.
{"formula": "Rh2AuGa2", "space_group": "P4/mbm", "property": "relaxed structure and formation energy", "method": {"name": "r²SCAN", "program": "dft", "known_error": "On alloys and other crystals with few anions or none in our tests, it missed measured formation enthalpies by 0.05 eV per atom and volumes by 1.5% on average. Its competing phases and elements may have used any of our builds. Put on one zero, their energies agreed within 0.13 meV per atom in nine of ten, but about one magnetic run in fifty ended in another state."}, "notes": ["A learned potential took the relaxation's first steps, and DFT finished it. No distortion of lower symmetry was looked for, except any that an order of spins or orbitals brings, so the crystal may be unstable against one.", "The values with spin–orbit coupling rest on a further run, with no atom moved. All the others leave it out.", "The hull is built from a list of measured and predicted phases of these elements, in the same method. Most of those were relaxed by a learned potential and then loosely by DFT, which in a few left the potential's cell as it was.", "In our tests the cohesive energies of 22 transition metals missed by 0.4 eV per atom on average, and a compound carries its elements' errors in proportion.", "The states at the Fermi level are averaged over about 0.1 eV.", "The formation energy is relative to fcc Rh, fcc Au and α-Ga.", "Our list of phases has no other structure of this formula, so none was compared."], "structure": {"cell": {"a": 7.124, "c": 2.908}, "sites": [["Rh", "4g", 0.1513, 0.6513, 0], ["Au", "2b", 0, 0, 0.5], ["Ga", "4h", 0.3559, 0.8559, 0.5]], "relaxed_in": "r²SCAN", "before_relaxation": {"source": "a calculated one from the Alexandria database", "space_group": "P4/mbm", "cell": {"a": 7.213, "c": 2.93}, "sites": [["Rh", "4g", 0.151, 0.651, 0], ["Au", "2b", 0, 0, 0.5], ["Ga", "4h", 0.3552, 0.8552, 0.5]]}}, "values": {"formation_energy_eV_per_atom": -0.476, "energy_above_hull_meV_per_atom": 106, "cohesive_energy_eV_per_atom": 4.47, "band_gap_eV": 0.0, "states_at_fermi_level_per_eV_per_atom": 0.42, "unenhanced_sommerfeld_coefficient_mJ_per_K2_per_mol_of_atoms": 0.98, "density_g_per_cm3": 12.2, "volume_Å3_per_atom": 14.76, "magnetic_order": "none", "formation_energy_with_spin_orbit_eV_per_atom": -0.475, "band_gap_with_spin_orbit_eV": 0.0, "states_at_fermi_level_with_spin_orbit_per_eV_per_atom": 0.42, "dimensions_of_bonding": 3, "is_polar": false, "nearest_neighbours_Å": {"Rh–Ga": 2.52, "Au–Ga": 2.74}, "neighbours": {"Rh": "6 Ga (2 at 2.52 and 4 at 2.56 Å), 3 Rh (2 at 2.91 and 1 at 3.05 Å) and 4 Au at 3.07 Å", "Au": "4 Ga at 2.74 Å, 2 Au at 2.91 Å and 8 Rh at 3.07 Å", "Ga": "6 Rh (2 at 2.52 and 4 at 2.56 Å), 2 Au at 2.74 Å and 3 Ga (1 at 2.90 and 2 at 2.91 Å)"}, "lowest_mixture_of_other_formulas": [{"formula": "RhGa", "space_group": "Pm-3m", "share_of_atoms": 0.8, "formation_energy_eV_per_atom": -0.727, "structure_is_from": "the Materials Project"}, {"formula": "Au", "share_of_atoms": 0.2}], "energy_above_that_mixture_meV_per_atom": 106}, "notes_on_the_results": {"notes": ["No lower state came from starting with parallel spins."]}, "run_times": {"relaxation_and_ground_state": ["The learned potential PET-MAD, first guess at the structure, which DFT may not use (10 atoms): 12 s on 4 vCPUs (Intel Xeon).", "r²SCAN single point, 5 runs (10 atoms): from 16 s (72 k-points, spin-polarised) to 28 s (576 k-points) on 4 vCPUs (Intel Xeon), summing to 1.8 min.", "r²SCAN relaxation (10 atoms, 252 k-points, 5 steps): 36 s on 4 vCPUs (Intel Xeon).", "r²SCAN relaxation (10 atoms, 576 k-points, 4 steps): 8 s on 16 vCPUs (AMD EPYC).", "r²SCAN single point with band energies (10 atoms, 288 k-points, bands at 168 k-points): 18 s on 16 vCPUs (Intel Xeon).", "r²SCAN single point with density of states (10 atoms, 162 k-points, 1,296-point k-mesh for the density of states): 46 s on 4 vCPUs (Intel Xeon).", "r²SCAN+SOC single point with density of states (10 atoms, 162 k-points, 1,296-point k-mesh for the density of states): 16 s on 16 vCPUs (AMD EPYC).", "Together these used 25 vCPU-minutes."]}}